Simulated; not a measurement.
{"formula": "Sr3In2P4", "space_group": "Pnnm", "property": "point defect", "of": {"defect": "In on Sr's site", "site": ["Sr", "2a", 0, 0, 0]}, "method": {"name": "HSE06 supercell at one k-point, with the atoms held where r²SCAN+rVV10 left them after a search in PBEsol, and corrected for its size", "program": "VASP 6.6.1, with our DFT code for the band gap and the permittivities, and pydefect 0.10.1 for the correction"}, "notes": ["Charges from +1 to −1 were calculated, in a supercell of 72 atoms whose images lie 11.0 Å apart. There, at one mean-value k-point, away from Γ, VASP relaxed twelve defect structures with PBEsol, and then, with r²SCAN+rVV10, the best at each charge that the defect held. A relaxation stops, often at its first step in the second functional, once it is predicted to gain under 4 meV more in the first or 8 meV in the second, and that gain is counted. One that runs out of steps may have up to 50 meV left. The size correction (after Kumagai and Oba) uses a static permittivity of 14.8 to 17.5 by axis. Of two sites it is on the one that is lowest at a charge of +1, by 0.38 eV in PBEsol. Its other charges were started only there, and on another site its levels may differ.", "Only the nearest neighbours are listed, so longer bonds may be left out."], "caution": "Some of these results are doubtful; see the notes after them.", "values": {"host_band_gap_eV": 1.33, "stable_charges": [1, 0, -1], "further_charges_may_be_stable": true, "transition_levels": [{"charges": "+1/0", "above_valence_band_eV": 0.96, "below_conduction_band_eV": 0.37}, {"charges": "0/-1", "above_valence_band_eV": 1.13, "below_conduction_band_eV": 0.2}]}, "structure": {"cell": {"a": 6.849, "b": 16.289, "c": 4.297}, "sites": [["Sr", "2a", 0, 0, 0], ["Sr", "4g", 0.2883, 0.1985, 0], ["In", "4g", 0.1341, 0.4146, 0], ["P", "4g", 0.2388, 0.5676, 0], ["P", "4g", 0.2453, 0.8339, 0]], "relaxed_in": "r²SCAN+rVV10", "starting_structure": "a calculated one from the Materials Project"}, "ground_state": {"method": "r²SCAN+rVV10", "program": "our DFT code", "energy_above_hull_meV_per_atom": 0, "magnetic_order": "none"}, "notes_on_the_results": {"notes": ["VASP then ran HSE06 on four of the defect's structures and on the perfect cell, with the atoms held. Those are the states that were stable in r²SCAN or might become so, and the hybrid hasn't tested any other charge. The valence-band top is the perfect cell's highest level, moved by r²SCAN's step from its k-point to the true top, and the gap of 1.3 eV is HSE06's by our DFT code.", "As the Fermi level rises through the gap, the defect's charge seems to go from +1 to 0, then −1. (+1/0) lies 0.96 eV above the valence-band top and 0.37 eV below the conduction-band bottom. (0/−1) lies 1.13 eV above the valence-band top and 0.20 eV below the conduction-band bottom.", "Counting from the valence-band top, the study from r²SCAN+rVV10's energies, in the same gap, has (+1/0) at 0.84 eV; (0/−1) unsettled at 1.29 eV. That study's energy at a charge of 0 isn't plain r²SCAN's, whose self-interaction tends to spread a carrier. The trapped electron's energy is taken from its orbital, as calculated in the same structure without that carrier. Not all of that study's levels are settled.", "At a charge of +1, it has 6 P at 2.81 to 3.06 Å and 4 In at 3.58 Å, where Sr had 6 P at 3.01 to 3.18 Å and 4 In at 3.58 Å. At a charge of 0, with one unpaired electron and 41% of the atoms' spin on one In, it has 6 P at 2.89 to 3.14 Å and 4 In at 3.57 Å, where Sr had 6 P at 3.01 to 3.18 Å and 4 In at 3.58 Å. At a charge of −1, it has 6 P at 2.98 to 3.21 Å, 4 In at 3.56 Å and 2 Sr at 3.59 Å, where Sr had 6 P at 3.01 to 3.18 Å, 4 In at 3.58 Å and 1 Sr at 3.79 Å.", "With self-interaction taken out, the study in r²SCAN traps an electron 0.49 eV from the conduction-band bottom, at a charge of 0. Methods can differ by half an eV or more on such a carrier, even on one structure.", "The study in r²SCAN has these doubts, which the hybrid hasn't tested. A separate search, for the crystal's doping limits, found this defect lower, with a formation energy at the valence-band top of 2.29 eV at a charge of −1, though perhaps on another site. So a stable charge or a level may be missing or wrong here.", "The charge 0 is stable by only 0.08 eV, which is within this method's error, so it may not be stable at all.", "The remaining notes are on the crystal's structure and ground state.", "Learned potentials relaxed some other structures of this formula and put them higher, and DFT didn't calculate them, so one may still be lower.", "At its size, the gap in r²SCAN+rVV10 is typically 20 to 40% too narrow, by our tests, and can be under half the real one."], "on_the_method": {"known_error": "This sort of defect wasn't checked systematically, but donors' levels deeper than 0.1 eV were 0.3 eV from measured ones on average, and anion vacancies' 0.5 eV."}}, "run_times": {"this_property": ["Our DFT code, r²SCAN single point, 2 runs (18 atoms): 14 s (24 k-points) and 25 s (84 k-points) on 4 vCPUs (AMD EPYC).", "Our DFT code, r²SCAN single point with band energies (18 atoms, 24 k-points, bands at 44 k-points): 10 s on 16 vCPUs (AMD EPYC).", "Our DFT code, r²SCAN single point with band energies (18 atoms, 24 k-points, bands at 4 k-points): 10 s on 4 vCPUs (AMD EPYC).", "Our DFT code, HSE06 single point (18 atoms, 30 k-points): 86 s on 32 vCPUs (AMD EPYC).", "Our DFT code, r²SCAN single point with band energies (18 atoms, 64 k-points, bands at 4 k-points): 21 s on 4 vCPUs (AMD EPYC).", "Our DFT code, r²SCAN DFPT Γ-point phonons, permittivity and Born charges with their ground state (18 atoms, 48 k-points, 234-point k-mesh for the density and further k-points of its own for the field's response): 3.0 min on 16 vCPUs (AMD EPYC).", "pydefect, finite-size charge corrections, 19 runs: 2 to 4 s each on 4 vCPUs (AMD EPYC), summing to 48 s.", "Its runs, timed or not, include those on the perfect crystal, and the semilocal search for the defect's structures."]}}